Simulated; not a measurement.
{"formula": "KTaO3", "space_group": "Pm-3m", "property": "the gap and the moments in HISS, a hybrid with two range separations", "method": {"name": "a middle-range hybrid, starting from the crystal as relaxed in r²SCAN", "program": "dft", "run_in": "HISS", "in_general": "HISS has exact exchange only at middle range (Lucero et al., 2012). Spin–orbit coupling and zero-point motion are left out. Allowing for those, in our tests it usually beat HSE06 in main-group semiconductors above 1.5 eV (tetrahedral ones mostly within 0.3), copper and silver halides, and wide-gap ionic crystals, though there it stays too narrow. Narrower gaps were too wide, and transition-metal oxides' by up to 3 eV. The DFT code gives the levels and the moments, and our own scripts find the band edges among them.", "caveats": ["The authors of HISS fitted its three parameters partly to the band gaps of a small set of solids, and this crystal may have been among them."]}, "notes": ["The DFT code calculated the crystal as relaxed in r²SCAN, with no atom moved, in HISS, which has exact exchange only at middle range, on PBE: at most 36%, where two electrons are 0.8 Å apart, and none where they meet or are far apart."], "values": {"band_gap_by_HISS_in_eV": 4.33, "excess_of_the_least_direct_gap_over_the_band_gap_by_HISS_in_eV": 0.7}, "structure": {"cell": {"a": 3.99}, "sites": [["K", "1a", 0, 0, 0], ["Ta", "1b", 0.5, 0.5, 0.5], ["O", "3c", 0, 0.5, 0.5]], "relaxed_in": "r²SCAN", "starting_structure": "a measured one from the Crystallography Open Database"}, "notes_on_the_results": {"notes": ["Band gap (HISS): 4.33 eV, indirect, from R to Γ. The least direct gap is 5.02 eV, at Γ. r²SCAN's own gap is 2.62 eV, and its least direct gap is 3.26 eV."]}, "run_times": {"this_calculation": ["HISS single point (5 atoms, 128 k-points): 4 s on 16 vCPUs (AMD EPYC)."]}}